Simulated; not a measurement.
{"step": "cyclo[C(O)CCH2CHCHCCHCH]* → cyclo[C(O)CCHCHCHCCHCH]* + H*", "face": "Rh(100)", "about": "Part of a network of reactions for the thermal atomic layer deposition of Rh on itself. The slab was cut from the crystal at rev-vdW-DF2's lattice (a = 3.811 Å), and is 7.6 Å thick, with its lowest 60% of atoms held. In rev-vdW-DF2 its surface energy is 14% above that of the lowest face that was tried, (111). In rev-vdW-DF2's tests of this slab with Cl, CO and an adatom, a finer k-mesh than the energies' moved an energy of adsorption by up to 0.01 eV (0.6%), a wider cell (where the site was the same) by 0.007 eV (0.4%), and more held layers by 0.02 eV (1.1%), where the percentages are of those energies' mean size.", "method": "Plane-wave PAW DFT in our DFT code. rev-vdW-DF2 made the structures and vibrations, from starts that learned potentials proposed, and r²SCAN+rVV10, optB88-vdW and RPBE are single points on those structures. optB88-vdW is close kin to rev-vdW-DF2, so their agreement shows little, and RPBE has no dispersion, so it binds large fragments too weakly. A star marks what is adsorbed. Each fragment is alone in its cell on a clean face, where a film that grows is crowded and rough. Energies are electronic, with no zero-point energy unless they say so. The slab is Rh80, with its lowest 48 atoms held, in a cell of 1.16 nm² by 25 Å, with a dipole correction. Its k-mesh is 2×2 shifted for structures and 3×3 for energies, which are extrapolated from a Gaussian smearing of 0.2 eV. Each energy had a search for lower electronic states. rev-vdW-DF2's also tested for a magnet, and the other methods have spin only where it found one. Wavenumbers are with the slab held still, so by the reduced mass the stretch of a bond to one of its atoms is too low, by up to about half where that atom is much the lighter. Reactants and products are each at their lowest found, and apart, from runs that aren't among those timed here. Atoms count as bonded within 1.22 times the sum of their covalent radii plus 0.1 Å, and hollows of different stacking aren't told apart.", "search": "The learned potential PET-MAD began 18 scans and 40 guesses with the bonds half made, and refined the lowest, which it also tried at 24 other places. Another learned potential climbed from 32 copies of the lowest tops. DFT tried 3 of the lowest paths, and a lower one may exist. Moves between sites and conformers are taken to be faster than the step. One calculator jumped between all these structures, which is the likely cause of any warning on its trajectory's energy.", "known_errors": ["Against 15 barriers of small molecules on Ru, Rh, Ir and NiAl, derived from measurements (three are those of functionals that match molecular beams, one of them RPBE), the mean absolute error was 0.41 eV (46% of the mean size) in rev-vdW-DF2, 0.50 (55%) in r²SCAN+rVV10, 0.35 (39%) in optB88-vdW and 0.16 (18%) in RPBE. On average rev-vdW-DF2 put the 7 from the gas 0.56 eV (77%) too low, the 5 splittings on the surface 0.29 eV (31%) too low and the 3 recombinations 0.28 eV (22%) too high. In rev-vdW-DF2, 29 differences between them of over 0.2 eV (0.87 on average) were 58% off, and 86% had the right sign. So rev-vdW-DF2 missed our pass mark (0.2 eV and 25%, with differences under 50% off and 85% right in sign). RPBE met it. Trends between faces are barely tested. No measured case had a halogen, a precursor or a large ligand, or was on Mo or a silicide.", "A random 162 steps were searched again on PET-MAD alone, about three times as hard and from another seed. In rev-vdW-DF2 its top was over 0.1 eV lower (about 14% of a typical barrier) in 24, and that much higher in 11. Only 10 of the lower ones were converged saddles that lead to the products, and those were at most 0.5 eV lower.", "As a test of the program alone, VASP made r²SCAN+rVV10 single points on the same structures for 1099 steps of smaller fragments without spin. Its barriers differed from our DFT code's by a mean 0.004 eV (0.6% of their mean size), and by at most 0.03."], "outcome": "The top is a saddle that was converged on DFT's forces, with a negative curvature along its mode. DFT relaxations from its two sides gave the structures before and after it. Those could stop at 0.05 eV/Å, so either may be a shelf and no true minimum.", "top_above_the_reactants_eV": {"rev-vdW-DF2": 0.79, "r²SCAN+rVV10": 0.81, "optB88-vdW": 0.91, "RPBE": 0.89, "range": "0.12 eV, 14% of their mean size (0.12 eV without RPBE)"}, "reaction_energy_eV": {"rev-vdW-DF2": -0.05, "r²SCAN+rVV10": -0.11, "optB88-vdW": 0.01, "RPBE": 0.05, "range": "0.16 eV, of values near zero (0.12 eV without RPBE)", "signs": "differ, but only by RPBE's"}, "rates": {"about": "By transition-state theory, at kT/h over the highest in free energy of the top and the two sides, with no tunnelling, diffusion or count of equivalent paths. Where two fragments meet, a constant is per site, and is to be multiplied by both coverages. The adsorbate's atoms vibrate harmonically on a rigid slab, with imaginary modes and those under 50 cm⁻¹ raised to that, which understates the entropy of what is loosely bound.", "°C": [200, 300, 400], "forward": {"rev-vdW-DF2_zero_point_change_to_the_top_eV": -0.19, "rev-vdW-DF2_prefactor_over_the_top_at_300_°C_per_s": "1.1e+13", "log10_rate_constant_per_s": {"rev-vdW-DF2": [6.6, 7.8, 8.7], "r²SCAN+rVV10": [6.4, 7.6, 8.5], "optB88-vdW": [5.4, 6.8, 7.8], "RPBE": [5.6, 6.9, 7.9], "range": [1.2, 1.0, 0.9], "range_without_RPBE": [1.2, 1.0, 0.9]}}, "backward": {"rev-vdW-DF2_zero_point_change_to_the_top_eV": -0.03, "rev-vdW-DF2_prefactor_over_the_top_at_300_°C_per_s": "4.3e+12", "log10_rate_constant_per_s": {"rev-vdW-DF2": [4.0, 5.5, 6.6], "r²SCAN+rVV10": [3.2, 4.9, 6.0], "optB88-vdW": [3.4, 5.0, 6.1], "RPBE": [4.0, 5.5, 6.6], "range": [0.8, 0.6, 0.6], "range_without_RPBE": [0.8, 0.6, 0.6]}}}, "in_rev-vdW-DF2": {"apart": {"cyclo[C(O)CCH2CHCHCCHCH]*": "O to 2 Rh; C to 1 Rh (×3); C to 2 Rh (×2)", "H*": "H to 2 Rh", "cyclo[C(O)CCHCHCHCCHCH]*": "O to 2 Rh; C to 1 Rh (×2); C to 2 Rh (×3)"}, "along_the_path": {"before": {"eV_against_the_top_on_the_structures_mesh": -0.59, "parting_C4–H6_Å": 1.1, "bonded": "O to 1 Rh; C to 1 Rh (×5); C to 2 Rh (×2)"}, "top": {"eV_against_the_top_on_the_structures_mesh": 0.0, "parting_C4–H6_Å": 1.59, "bonded": "O to 1 Rh; C to 1 Rh (×6); C to 2 Rh (×2); H to 2 Rh"}, "after": {"eV_against_the_top_on_the_structures_mesh": -0.66, "parting_C4–H6_Å": 3.85, "bonded": "O to 1 Rh; C to 1 Rh (×6); C to 2 Rh (×2); H to 2 Rh"}}, "at_the_top": {"bonds_to_the_slab_Å": {"O1–Rh(s)": [2.15], "C2–Rh(s)": [2.24], "C3–Rh(s)": [2.0, 2.01], "C4–Rh(s)": [2.39], "H6–Rh(s)": [1.79, 1.87], "C7–Rh(s)": [2.15], "C9–Rh(s)": [2.19], "C11–Rh(s)": [2.02, 2.03], "C12–Rh(s)": [2.41], "C14–Rh(s)": [2.19]}, "own_bonds_Å": {"O1–C2": 1.31, "C2–C3": 1.48, "C3–C4": 1.44, "C4–C7": 1.5, "C7–C9": 1.45, "C9–C11": 1.47, "C11–C12": 1.44, "C2–C14": 1.48, "C12–C14": 1.48}, "bader_charge_e": -0.78, "bader_charges_e": {"O1": -1.02, "C2": 0.67, "C3": -0.2, "C4": -0.02, "C7": -0.07, "C9": -0.07, "C11": -0.19, "C12": -0.06, "C14": -0.08}, "work_function_eV": {"clean": 5.37, "with_it": 4.55}, "d_band_centre_of_the_bonded_atoms_when_clean_eV": -1.7, "largest_move_of_a_slab_atom_Å": 0.22, "wavenumbers_cm-1": "747i 116 152 191 236 268 319 332 346 380 416 430 477 501 535 573 618 655 716 718 735 761 833 846 882 886 920 973 1018 1061 1107 1168 1181 1214 1234 1272 1283 1312 1347 1351 2979 2991 3006 3046 3054", "structure_Å": "O1 0.00 0.00 2.09; C2 0.87 0.96 1.87; C3 2.24 0.60 1.44; C4 3.43 0.21 2.15; H5 3.32 -0.38 3.07; H6 4.04 -1.00 1.31; C7 4.58 1.17 2.13; H8 5.43 0.89 2.76; C9 4.32 2.59 1.98; H10 4.94 3.30 2.54; C11 2.99 3.01 1.52; C12 1.72 3.35 2.12; H13 1.68 4.11 2.91; C14 0.60 2.39 2.09; H15 -0.28 2.63 2.69; Rh(s) -0.13 -0.90 0.13; Rh(s) -0.07 1.89 0.06; Rh(s) 2.64 -0.94 0.21; Rh(s) 2.62 1.83 -0.09; Rh(s) 5.37 -0.92 -0.01; Rh(s) 5.30 1.79 0.20; Rh(s) 2.60 4.48 0.19"}}, "run_times": ["a search for a fragment's poses with the learned potential PET-MAD (95 atoms): 1,346 s on 16 vCPUs (Intel Xeon).", "a search for a step's saddles with the learned potential PET-MAD (95 atoms): 1,035 s on 16 vCPUs (Intel Xeon).", "rev-vdW-DF2 search for a saddle and its ends in our DFT code, with the learned potential PET-MAD choosing the steps (95 atoms): 2,421 s on 16 vCPUs (AMD EPYC).", "rev-vdW-DF2 relaxation of a slab in our DFT code (80 atoms): 67 s on 16 vCPUs (Intel Xeon).", "rev-vdW-DF2 single point on a slab in our DFT code, with a search for lower electronic states, 3 runs (80 to 95 atoms): 36 to 509 s each on 16 vCPUs (AMD EPYC).", "r²SCAN+rVV10 single point on a slab in our DFT code, with a search for lower electronic states, 2 runs (80 to 95 atoms): 157 to 884 s each on 16 vCPUs (AMD EPYC, Intel Xeon).", "optB88-vdW single point on a slab in our DFT code, with a search for lower electronic states, 2 runs (80 to 95 atoms): 129 to 144 s each on 16 vCPUs (Intel Xeon).", "RPBE single point on a slab in our DFT code, with a search for lower electronic states, 2 runs (80 to 95 atoms): 77 to 153 s each on 16 vCPUs (AMD EPYC, Intel Xeon).", "searches for saddles and their ends with a learned potential, and not DFT (95 atoms): 24 s on one shared H100.", "rev-vdW-DF2 force constants of an adsorbate by finite differences in our DFT code, 3 runs (95 atoms): 685 to 1,367 s each on 16 vCPUs (AMD EPYC, Intel Xeon)."]}